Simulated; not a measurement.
{"formula": "La4FeIn", "space_group": "Immm", "property": "magnetic ground state among collinear orders", "method": {"name": "r²SCAN", "program": "dft", "known_error": "On metals of V to Ni other than oxides and halides in our tests, it told rightly whether a magnet has a net moment or is an antiferromagnet in 82 of 96, made strong magnets' net moments 14% too large on average, and gave moments to 13 of 22 that have no magnetic order. Its competing phases and elements may have used any of our builds. Put on one zero, their energies agreed within 0.13 meV per atom in nine of ten, but about one magnetic run in fifty ended in another state."}, "notes": ["The moments are spins alone, and a site's is that within a sphere whose radius is about 0.4 of its atom's shortest bond.", "A label such as La1 counts that element's sites, in the structure's order.", "r²SCAN puts the magnetic metals Cr, Fe and Co too low in energy beside many of their compounds, so one that has been made can seem unstable, most of all where that element is among its competing phases.", "Plain r²SCAN's moments in the antiferromagnetic metals that we tested were about right where the measured ones are large, but 1 to 2 μB too high where those are about 2 μB or less. Plain r²SCAN also gives moments, small or large, to many metals that have no magnetic order."], "caution": "Some of these results are doubtful; see the notes after them.", "structure": {"cell": {"a": 6.14, "b": 7.404, "c": 16.026}, "sites": [["La", "4g", 0, 0.2811, 0], ["La", "4i", 0, 0, 0.188], ["La", "8l", 0, 0.2369, 0.3802], ["Fe", "4e", 0.3093, 0, 0], ["In", "4j", 0.5, 0, 0.3048]], "relaxed_in": "r²SCAN", "starting_structure": "a guess, made by putting other elements into a known structure and scaling its cell"}, "values": {"magnetic_order": "antiferromagnetic", "kind_of_order_is_decided_in_this_method": true, "net_moment_μB_per_formula_unit": 0.0, "site_moments_μB": {"La1": [0.12, -0.12], "La3": [0.15, -0.15], "La2": [0.2, -0.2], "Fe": [2.24, -2.24]}, "list_of_orders": [{"order": "the ground state's order (spins opposed in none of the Fe–Fe pairs at 2.34 Å, none at 3.80 Å, none at 7.40 Å and all at 8.86 Å)", "energy_meV_per_magnetic_atom": -7.2}, {"order": "spins opposed in none of the Fe–Fe pairs at 2.34 Å, none at 3.80 Å, all at 7.40 Å and half at 8.86 Å", "energy_meV_per_magnetic_atom": -5.7}, {"order": "parallel spins", "energy_meV_per_magnetic_atom": 0}, {"order": "spins opposed in none of the Fe–Fe pairs at 2.34 Å, all at 3.80 Å, none at 7.40 Å and half at 8.86 Å", "energy_meV_per_magnetic_atom": 0.7}, {"order": "spins opposed in all of the Fe–Fe pairs at 2.34 Å, none at 3.80 Å, all at 7.40 Å and half at 8.86 Å", "energy_meV_per_magnetic_atom": 181}]}, "ground_state": {"method": "r²SCAN", "program": "dft", "energy_above_hull_meV_per_atom": 79}, "notes_on_the_results": {"notes": ["By their coarse meshes of k-points, the list's energies can be several meV off.", "The crystal's relaxation began in space group C2/c with 12 atoms in the primitive cell, and ended within 0.03 Å of the higher symmetry of space group Immm.", "Spins are parallel out to 8.48 Å, and opposed in all of the Fe–Fe pairs at 8.86 Å and in all at 9.35 Å. The spins form alternating (001) layers, 8.0 Å apart.", "This is the lowest state found from 25 collinear starts. The list's distances and energies, per Fe, are from rougher runs with fewer k-points, on one structure close to the final one. With the two compared states relaxed and with the full k-points, this state lies 5.3 meV per Fe below parallel spins. The list leaves out further states, from +13.1 up.", "Parallel spins gain 242 meV per Fe by a distortion that changes the crystal's symmetry, to which an opposed order led, and the comparison allows for that."]}}